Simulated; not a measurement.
{"formula": "AcH(CN2)", "space_group": "Cmcm", "property": "orbital make-up of the electronic states", "method": {"name": "r²SCAN, with Löwdin's projections of the states", "program": "our DFT code", "known_error": "In our tests on 61 crystals, our DFT code and VASP agreed within 0.05 eV on a centre and 1 point on a share nine times in ten, but another choice of orbitals often changes a share by 10 to 60% of itself, and typically moves a centre by 0.1 eV, or by 0.3 for an early metal's d and 0.7 for a metal's p."}, "notes": ["Our DFT code projects the states on free atoms' orbitals, made orthogonal by Löwdin's method, and our own script averages over energy, so counts and shares are approximate.", "A shell's centre is the mean energy of the middle 80% of its filled states, over all its element's atoms, and its marks are the means around their 10% and 90% points. Its count includes its share of the bonds, so a formally empty shell has one too.", "What a shell has below the lowest energy that is counted, as in the 2s bands of N, O and F, is left out, so its count can be short.", "Energies are from the valence-band top, and states are counted down to −12 eV. A shell may have gaps between its marks, so its centre is a mean and needn't be a level. Weight in a distant band can pull a mark far out, and the centre too.", "The shares of the highest filled and the lowest empty state are means over any states that are degenerate with them. Those within 0.3 eV can differ, since a flatter band nearby can outweigh that state.", "The rest of the states lies in shells that aren't named, such as most elements' outer s, or in no orbital, as between the atoms. Most metals' empty p shells aren't projected on, so their neighbours' counts and shares take in part of that weight.", "The d shell of Ac is wide enough to take in part of the neighbours' states, so its weight in the filled states can be too high.", "The f shell of Ac is empty in the free atom, so its count is mixed in from other states, and its weight in the filled states depends much on the projection.", "r²SCAN puts the empty f levels of Ac too low, so their share of the lowest empty states can be too high.", "The values leave out spin–orbit coupling.", "The remaining notes are on the crystal's structure and ground state.", "Another structure of this formula may hold other molecules, as an isomer does, and then isn't a form of the same compound.", "The gap in r²SCAN is typically 20 to 30% too narrow, by our tests."], "structure": {"cell": {"a": 4.095, "b": 8.945, "c": 7.943}, "sites": [["Ac", "4c", 0, 0.2825, 0.25], ["C", "4a", 0, 0, 0], ["N", "8f", 0, 0.1296, 0.55], ["H", "4c", 0, 0.5824, 0.25]], "relaxed_in": "r²SCAN", "starting_structure": "a calculated one from the Alexandria database"}, "values": {"filled_shells": {"Ac 6d": {"electrons_per_atom": 1.3, "centre_eV": -2.73, "lower_mark_eV": -5.9, "upper_mark_eV": -0.6}, "Ac 5f": {"electrons_per_atom": 0.4, "centre_eV": -2.49, "lower_mark_eV": -5.6, "upper_mark_eV": -0.5}, "C 2p": {"electrons_per_atom": 1.9, "centre_eV": -4.97, "lower_mark_eV": -5.5, "upper_mark_eV": -4.5}, "N 2p": {"electrons_per_atom": 3.7, "centre_eV": -3.25, "lower_mark_eV": -5.8, "upper_mark_eV": -0.7}, "H 1s": {"electrons_per_atom": 1.2, "centre_eV": -0.76, "lower_mark_eV": -1.5, "upper_mark_eV": -0.2}}, "shares_within_0.3_eV_of_the_valence_band_top_percent": {"N 2p": 43, "H 1s": 39, "Ac 6d": 8, "Ac 5f": 3, "C 2p": 1, "the rest": 6}, "shares_within_0.3_eV_of_the_conduction_band_bottom_percent": {"Ac 6d": 44, "C 2p": 26, "N 2p": 12, "Ac 5f": 10, "H 1s": 2, "the rest": 6}, "shares_of_the_highest_filled_state_percent": {"N 2p": 49, "H 1s": 36, "Ac 6d": 7, "Ac 5f": 2, "C 2p": 1, "the rest": 6}, "shares_of_the_lowest_empty_state_percent": {"Ac 6d": 42, "C 2p": 28, "Ac 5f": 12, "N 2p": 12, "H 1s": 1, "the rest": 4}}, "ground_state": {"method": "r²SCAN", "program": "our DFT code", "energy_above_hull_meV_per_atom": 10, "magnetic_order": "none"}, "notes_on_the_results": {"notes": ["The remaining notes are on the crystal's structure and ground state.", "The crystal lies 10 meV per atom above another structure of this formula, one built by analogy with a form of LaCN₂Cl, in space group P2_1/m."]}, "run_times": {"this_property": ["Our DFT code, r²SCAN single point with density of states (10 atoms, 196 k-points, 1,575-point k-mesh for the density of states): 27 s on 16 vCPUs (Intel Xeon)."]}}